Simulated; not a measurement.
{"formula": "Y2MnCuC", "space_group": "P4/mmm", "property": "orbital make-up of the electronic states", "method": {"name": "r²SCAN, with Löwdin's projections of the states", "program": "our DFT code", "known_error": "In our tests on 61 crystals, our DFT code and VASP agreed within 0.05 eV on a centre and 1 point on a share nine times in ten, but another choice of orbitals often changes a share by 10 to 60% of itself, and typically moves a centre by 0.1 eV, or by 0.3 for an early metal's d and 0.7 for a metal's p."}, "notes": ["Our DFT code projects the states on free atoms' orbitals, made orthogonal by Löwdin's method, and our own script averages over energy, so counts and shares are approximate.", "A shell's centre is the mean energy of the middle 80% of its filled states, over all its element's atoms, and its marks are the means around their 10% and 90% points. Its count includes its share of the bonds, so a formally empty shell has one too.", "Energies are from the Fermi level, and states are counted down to −12 eV, or −17 for Y 4d and C 2p. A shell may have gaps between its marks, so its centre is a mean and needn't be a level. Weight in a distant band can pull a mark far out, and the centre too.", "Densities of states are of both spins, and are converged to about 5%, except beside narrow peaks and in dips. Those at the Fermi level are averaged over about 0.1 eV, so beside a steep edge they take in its tail.", "The rest of the states lies in shells that aren't named, such as most elements' outer s, or in no orbital, as between the atoms. Most metals' empty p shells aren't projected on, so their neighbours' counts and shares take in part of that weight.", "The d shell of Y is wide enough to take in part of the neighbours' states, so its weight in the filled states and at the Fermi level can be too high.", "The remaining notes are on the crystal's structure and ground state.", "r²SCAN can give a metal moments that are too large, or that the real one lacks, and can choose the wrong order."], "structure": {"cell": {"a": 4.913, "c": 3.872}, "sites": [["Y", "2e", 0, 0.5, 0.5], ["Mn", "1a", 0, 0, 0], ["Cu", "1c", 0.5, 0.5, 0], ["C", "1b", 0, 0, 0.5]], "relaxed_in": "r²SCAN", "starting_structure": "a calculated one from the Alexandria database"}, "values": {"filled_shells": {"Y 4d": {"electrons_per_atom": 2.1, "centre_eV": -2.08, "lower_mark_eV": -5.9, "upper_mark_eV": -0.4}, "Mn 3d": {"electrons_per_atom": 5.5, "centre_eV": -2.81, "lower_mark_eV": -4.3, "upper_mark_eV": -1.0}, "Cu 3d": {"electrons_per_atom": 9.7, "centre_eV": -2.78, "lower_mark_eV": -3.1, "upper_mark_eV": -2.4}, "C 2p": {"electrons_per_atom": 3.5, "centre_eV": -2.84, "lower_mark_eV": -4.7, "upper_mark_eV": -1.1}}, "states_at_the_fermi_level_per_eV_per_atom": 0.4, "mean_states_per_eV_per_atom_in_ranges_from_the_fermi_level": {"−1.5 to 0 eV": 0.57, "−0.3 to 0 eV": 0.4, "0 to 0.3 eV": 0.52, "0 to 1.5 eV": 0.58}, "shares_at_the_fermi_level_percent": {"Y 4d": 52, "Mn 3d": 11, "Cu 3d": 4, "C 2p": 3, "the rest": 30}, "states_at_the_fermi_level_per_eV_per_atom_of_its_element": {"Y 4d": 0.52, "Mn 3d": 0.23, "Cu 3d": 0.07, "C 2p": 0.054}}, "ground_state": {"method": "r²SCAN", "program": "our DFT code", "energy_above_hull_meV_per_atom": 16, "magnetic_order": "antiferromagnetic"}, "notes_on_the_results": {"notes": ["Within 1.5 eV of the Fermi level the density of states, per eV and atom and averaged over about 0.1 eV, is highest (0.94) at +1.30 eV. It stays above half of that from +0.98 to +1.48 eV. Within 1.5 eV of the Fermi level it is lowest (0.34) at +0.85 eV."]}, "run_times": {"this_property": ["Our DFT code, r²SCAN single point with density of states (10 atoms, 245 k-points, 1,764-point k-mesh for the density of states, spin-polarised): 25 s on 16 vCPUs (AMD EPYC)."]}}